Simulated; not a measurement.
{"formula": "SrSn4Se6", "space_group": "P1", "property": "spin–orbit splittings at the band edges", "method": {"name": "r²SCAN with spin–orbit coupling", "program": "dft", "known_error": "In our tests on 11 semiconductors with no atom heavier than tellurium, r²SCAN's split-off energies were typically 5% under the measured ones (in Carrier and Wei, arXiv:cond-mat/0403409), while its gaps are usually too narrow, and its spin splittings have had only one test against measurement (Sakano et al., arXiv:1205.3005)."}, "notes": ["The bands, and so the gap, were made self-consistent with spin–orbit coupling, with no atom moved.", "Coordinates of k are in the reciprocal axes of the conventional cell."], "caution": "The crystal's structure or ground state is in some doubt; see the notes after the results.", "structure": {"cell": {"a": 6.179, "b": 6.301, "c": 9.284, "alpha": 73.21, "beta": 72.16, "gamma": 77.13}, "sites": [["Sr", "1a", 0, 0, 0], ["Sn", "1a", 0.3205, 0.7308, 0.3379], ["Sn", "1a", 0.4129, 0.2918, 0.6965], ["Sn", "1a", 0.8145, 0.6858, 0.7614], ["Sn", "1a", 0.9607, 0.3445, 0.3139], ["Se", "1a", 0.046, 0.496, 0.9907], ["Se", "1a", 0.2864, 0.7515, 0.6184], ["Se", "1a", 0.4747, 0.9706, 0.0785], ["Se", "1a", 0.5002, 0.3148, 0.3724], ["Se", "1a", 0.8498, 0.2819, 0.6992], ["Se", "1a", 0.8911, 0.7723, 0.3525]], "relaxed_in": "r²SCAN+rVV10", "starting_structure": "a calculated one from the Alexandria database"}, "values": {"r²SCAN_gap_without_the_coupling_eV": 1.09, "r²SCAN_gap_with_the_coupling_eV": 1.06, "valence_top_at": "near k = (0.49, 0.49, 0.04)", "conduction_bottom_at": "near k = (−0.04, 0.49, 0.48)", "valence_spin_splitting_meV": 15, "valence_spin_splitting_coefficient_α_eV_Å": 0.23, "conduction_spin_splitting_meV": 8, "conduction_spin_splitting_coefficient_α_eV_Å": 0.14}, "ground_state": {"method": "r²SCAN+rVV10", "program": "dft", "energy_above_hull_meV_per_atom": 90, "magnetic_order": "none"}, "notes_on_the_results": {"notes": ["Without the coupling, neither edge is a threefold level that lies clear of the other bands, so no split-off energy is given.", "Spins at the valence edge: the band's two branches lie 15 meV apart. The edge lies 0.038 Å⁻¹ from the zone-boundary point k = (0.5, 0.5, 0), where time reversal makes them meet, and 3.3 meV higher than the band there. Near that point they part by 2αk, with a linear coefficient α of 0.23 eV Å roughly along [1 1 0], 0.20 roughly along [2 1 −3], and next to nothing at right angles to both. The spins turn the opposite way to k as k goes round the point, in Dresselhaus's pattern. Their component along any one axis makes up at most 58% of their squared length, with each direction of k weighted by its splitting squared. Rashba's pattern makes up 1% of the spins' squared length, with the same weights.", "Spins at the conduction edge: the band's two branches lie 8.4 meV apart. The edge lies 0.037 Å⁻¹ from the zone-boundary point k = (0, 0.5, 0.5), where time reversal makes them meet, and 2.2 meV lower than the band there. Near that point they part by 2αk, with a linear coefficient α of 0.14 eV Å roughly along [3 −1 3], 0.07 roughly along [3 1 −2], and next to nothing at right angles to both. The spins mix Rashba's pattern with a radial one. Their component along any one axis makes up at most 80% of their squared length, with each direction of k weighted by its splitting squared. Rashba's pattern makes up 56% of the spins' squared length, with the same weights.", "The remaining notes are on the crystal's structure and ground state.", "At its size, the gap in r²SCAN+rVV10 is typically 20 to 40% too narrow, by our tests, and can be under half the real one."]}, "run_times": {"this_property": ["r²SCAN single point (11 atoms, 40 k-points): 19 s on 4 vCPUs (AMD EPYC).", "r²SCAN single point (11 atoms, 128 k-points): 17 s on 16 vCPUs (AMD EPYC).", "r²SCAN single point with band energies (11 atoms, 40 k-points, bands at 144 k-points): 24 s on 16 vCPUs (AMD EPYC).", "r²SCAN single point with band energies (11 atoms, 40 k-points, bands at 29 k-points): 34 s on 4 vCPUs (AMD EPYC).", "r²SCAN+SOC single point with band energies (11 atoms, 40 k-points, with a search for the band edges over many further k-points): 2.2 min on 16 vCPUs (AMD EPYC).", "Together these used 50 vCPU-minutes."]}}